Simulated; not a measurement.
{"formula": "Ba3AgRu2O9", "space_group": "P-3m1", "property": "Mössbauer parameters", "of": {"nucleus": "99Ru"}, "method": {"name": "r²SCAN", "program": "dft", "known_error": "In our tests its isomer shifts missed 11 measured ones by 0.06 mm/s on average, of a range of 1.9."}, "notes": ["The parameters are for atoms at rest. Velocities are for the γ ray of 89.4 keV. The coupling is eQVzz, for the excited level's tabulated quadrupole moment Q of +231 mb (Stone, IAEA, INDC(NDS)-0833, 2021).", "The hyperfine field rests on the calculated magnetic order, leaves out its orbital and dipolar parts, which can be as large, and isn't given as a value. In our tests on two oxides, with parallel spins, it was 0.9 and 2.9 times the measured one.", "The isomer shift is against Ru metal, from the density at the nucleus by a straight line that is fitted to the measured shifts of 11 sites. Four of those are complex ions, which we calculated in salts of our own choice. We haven't compared this nucleus's calculated couplings with measured ones.", "The gradients are those of the magnetic state, whose order, uneven filling of the orbitals or slight distortion can give a site a gradient or an asymmetry that the structure's symmetry forbids.", "The gradient at Ru depends on how its open d shell is filled, which spin–orbit coupling, left out here, can change. In our tests on four salts of Fe with nearly degenerate d orbitals, the splittings were mostly 1.6 to 3 times too large.", "The remaining notes are on the crystal's structure and ground state.", "Without a U, r²SCAN can turn an insulating oxide or halide with moments into a metal.", "r²SCAN can give a metal moments that are too large, or that the real one lacks, and can choose the wrong order."], "caution": "The crystal's structure or ground state is in some doubt; see the notes after the results.", "structure": {"cell": {"a": 5.784, "c": 7.256}, "sites": [["Ag", "1a", 0, 0, 0], ["Ba", "1b", 0, 0, 0.5], ["Ba", "2d", "1/3", "2/3", 0.1732], ["Ru", "2d", "1/3", "2/3", 0.6647], ["O", "3f", 0.5, 0, 0.5], ["O", "6i", 0.1772, 0.8228, 0.8047]], "relaxed_in": "r²SCAN", "starting_structure": "a calculated one from the Alexandria database"}, "values": {"sites": {"Ru": {"isomer_shift_mm_per_s": 0.07, "quadrupole_coupling_mm_per_s": 0.08, "Vzz_1e21_V_per_m2": 1.02, "asymmetry": 0, "Vzz_axis": "along c", "contact_hyperfine_field_T": null}}}, "ground_state": {"method": "r²SCAN", "program": "dft", "energy_above_hull_meV_per_atom": 6, "magnetic_order": "antiferromagnetic"}, "notes_on_the_results": {"notes": ["At Ru the calculation gives a contact hyperfine field of size 44.9 T.", "By Löwdin's projections, Ru's d orbitals hold 6.00 electrons, and dxy + dx²−y² − (dxz + dyz)/2 − dz² is 0.00, with z along the axis of Vzz. These counts move charge from anions to cations, so they compare only between sites with like neighbours, and to about 0.03 electron. A positive imbalance makes Vzz more positive, but uneven p orbitals, which aren't counted, often outweigh it.", "The remaining notes are on the crystal's structure and ground state.", "The ground state's Fermi level lies about 0.2 eV below a gap of about 1.0 eV, with 2 holes between them for every 30 atoms.", "The ground state leaves out spin–orbit coupling, which is strong on Ru, and can change or remove the moments, and with them the order and any gap."]}, "run_times": {"this_property": ["r²SCAN single point with electric field gradients, 2 runs (30 atoms, spin-polarised): 25 s (144 k-points) and 26 s (243 k-points) on 16 vCPUs (AMD EPYC).", "r²SCAN single point (30 atoms, 243 k-points, spin-polarised): 41 s on 16 vCPUs (AMD EPYC).", "Together these used 25 vCPU-minutes."]}}